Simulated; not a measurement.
{"property": "adsorption energy", "adsorbate": "MeNH2", "adsorbate_name": "methylamine", "adsorbate_formula": "CH5N", "surface": "bare NiAl(110)", "series": ["Adsorption of ammonia and the methylamines on bare NiAl(110), changing the number of methyl groups", "Adsorption of ammonia and the primary amines, RNH2, on bare NiAl(110), changing the group R", "Adsorption of MeNH2 on bare silicides and aluminides, changing the compound"], "definition": "The energy of the slab with one adsorbate, less those of the relaxed clean slab and the free adsorbate, so that a negative one means binding. It has no zero-point, thermal or spin–orbit term.", "method": "Plane-wave PAW DFT, with a dipole correction and Gaussian smearing of 0.2 eV, extrapolated to none. r²SCAN+rVV10 relaxed the slabs at a cutoff of 570 eV with a shifted 2×2 mesh, and their energies are single points with a Γ-centred 3×3 mesh. rev-vdW-DF2, vdW-DF2 and RPBE each relaxed the lowest structure and its references again, with no search of its own (so a looser form may be lower in it) and with the slab scaled to its own lattice, at 510 eV (570 for vdW-DF2). The free adsorbate is in a box, at Γ with 0.01 eV of smearing. The DFT code's cutoffs are the middle of a smooth edge, and its single points have its search for lower electronic states. The slab's runs have no spin.", "slab": "The slab was cut from the bulk crystal, with 4 atomic layers. The lowest 2 are held at the bulk's places. Its cell has 32 Ni and 32 Al, and one adsorbate on one side, which is 1.08 per nm².", "search": "The learned potential PET-MAD with D3 and another learned potential proposed poses from 240 starts and 48 further moves. DFT took a few steps in 10 trials, and went on to relax 4. The search was for the whole molecule, and didn't look for its reactions, whose products may lie much lower. Starts were put in contact, so a barrier may lie between the gas and a structure here.", "known_errors": "Against 16 measured energies of NH₃ and small organic molecules on Cu, Ag, Au and Pt, r²SCAN+rVV10 failed our check. It missed them by 0.22 eV on average (31% of their mean), always binding too strongly, and changes between like cases by 0.22 eV (42%). The other methods' errors in the energies were 11% in rev-vdW-DF2, 34% in vdW-DF2 and 55% in RPBE (4 cases). Against the RPA on its own structures, on Cu, Ru, Mo and TiN, r²SCAN+rVV10 bound molecules more strongly by 0.42 eV on average (44%, in 38 cases), and atoms and radicals by 0.45 eV (12%, in 17). rev-vdW-DF2 did so by 21% and 13%. In 70 random cases, two searches that were at least as thorough as this one differed by over 0.05 eV in five (by up to 1.2 eV, or about 50%), and in a sixth only one of them found a minimum with the molecule whole. So a lower structure is missed in a few per cent or more. In 25 cases, 1.3 to 2 times the area moved the energy by 0.02 eV on average (1%), and 0.19 at most. On ten metallic faces two more held layers moved CO's and O's energies by 0.06 eV on average (2%), and by 0.13 at most.", "adsorption_energy_eV": {"r²SCAN+rVV10": -1.18, "rev-vdW-DF2": -1.08, "vdW-DF2": -0.82, "RPBE": -0.57}, "agreement": "The 4 functionals agree on the sign. They span 0.61 eV, or 52% of r²SCAN+rVV10's value.", "log10_of_the_desorption_rate_per_s": {"about": "Only an estimate, which takes the binding energy for the barrier. Its prefactor of 1e15 per second is assumed, and could be off by two or three powers of ten. Each 0.1 eV of error in the energy is about another, and r²SCAN+rVV10 mostly binds too strongly, so the true rate is probably higher, and may lie outside the range. A reaction may come first.", "150 °C": {"r²SCAN+rVV10": 1, "range_over_the_functionals": [1, 8]}, "300 °C": {"r²SCAN+rVV10": 5, "range_over_the_functionals": [5, 10]}}, "in_r²SCAN+rVV10": {"geometry": {"about": "A bond here is a distance within 0.4 Å of the sum of two covalent radii, or 0.3 Å with H.", "binding": "Its N is bonded to 1 Al of the surface.", "bonds_to_the_surface": {"adsorbate N (which had bonds to 1 C and 2 H) to surface Al": {"ang": [2.07], "bond_index_ICOBI": [0.41]}}, "height_of_its_lowest_N_over_the_outermost_Al_and_Ni_ang": 2.34, "its_most_changed_bonds_free_and_adsorbed_ang": {"C–N": [[1.462, 1.48]], "N–H": [[1.012, 1.02], [1.012, 1.02]], "C–H": [[1.098, 1.091], [1.09, 1.089], [1.09, 1.09]]}, "angles_free_and_adsorbed_deg": {"at its bonded N": [[106.2, 110.2, 110.2], [105.5, 110.9, 110.9]]}, "largest_move_in_the_slab_but_for_H_ang": {"Al": 0.18}, "shortest_distance_to_its_periodic_images_ang": 6.98}, "parts_of_the_energy_eV": {"straining_the_slab": 0.09, "straining_the_adsorbate": 0.02, "joining_the_two_in_those_shapes": -1.29}, "rVV10's_term_within_the_whole_eV": -0.21, "bader_charges_e": {"net_on_the_adsorbate's_atoms": -0.06, "at_its_closest_bonds_before_and_after": {"adsorbate N (which had bonds to 1 C and 2 H)": [-1.03, -1.26], "surface Al": [1.51, 1.84]}}, "dipole_of_the_free_adsorbate_debye": 1.31, "work_function_clean_and_covered_eV": [4.87, 3.73], "other_relaxed_structures": [{"binding": "Its N is bonded to 1 Ni of the surface.", "closest_bonds": ["adsorbate N (which had bonds to 1 C and 2 H) to surface Ni, 2.10 Å"], "energy_from_the_same_zero_eV": -0.76}], "structure": {"about": "In Å, from the slab's nearest atom, with z along the outward normal.", "cell_ang": [[11.43, 0.0, 0.0], [-5.715, 8.082, 0.0], [0.0, 0.0, 23.0]], "adsorbate": ["C 0.01 0.99 2.91", "N 0.00 -0.22 2.06", "H 0.01 0.74 3.97", "H 0.90 1.58 2.66", "H -0.86 1.60 2.66", "H -0.82 -0.79 2.26", "H 0.81 -0.81 2.25"], "nearest_atoms_of_the_slab": ["Al 0.00 0.00 0.00", "Ni 1.45 -2.03 -0.40", "Ni -1.45 -2.03 -0.40", "Ni 1.44 2.02 -0.39", "Ni -1.44 2.02 -0.39", "Al -2.88 0.00 -0.21", "Al 2.88 -0.01 -0.21", "Al 0.00 4.03 -0.19", "Al 0.00 -4.04 -0.19", "Al 2.86 4.03 -0.19"]}}, "as_the_other_functionals_relaxed_it": {"rev-vdW-DF2": {"lattice_longer_by_percent": 0.8, "bond_from_its_N_to_Al_ang": 2.09}, "vdW-DF2": {"lattice_longer_by_percent": 2.8, "bond_from_its_N_to_Al_ang": 2.14}, "RPBE": {"lattice_longer_by_percent": 2.1, "bond_from_its_N_to_Al_ang": 2.15}}, "orbital_levels_from_the_vacuum_eV": {"about": "An empty level within 1.2 eV of the vacuum is left out.", "r²SCAN+rVV10": {"free_adsorbate": {"highest_filled": -5.67}}}, "runs_below": "They are those on the slab with its adsorbate, and any that ran out of memory. The references' had like inputs, and are left out with their warnings. The first steps were stopped after six on purpose, which the DFT code can call a failure.", "run_times": ["relaxations with a learned potential, and not DFT (71 atoms): 17 s on one shared H100.", "search for poses with the learned potential PET-MAD-S 1.6.0 and D3 (71 atoms): 788 s on 16 vCPUs (AMD EPYC).", "r²SCAN+rVV10 first steps from several poses in the DFT code, 3 runs (71 atoms): 349 to 418 s each on 8 vCPUs (AMD EPYC, Intel Xeon).", "r²SCAN+rVV10 relaxation (71 atoms): 186 s on 8 vCPUs (AMD EPYC).", "r²SCAN+rVV10 single point, 3 runs (71 atoms): 198 to 302 s each on 8 vCPUs (AMD EPYC, Intel Xeon).", "rev-vdW-DF2 relaxation (71 atoms): 53 s on 8 vCPUs (AMD EPYC).", "rev-vdW-DF2 single point (71 atoms): 60 s on 8 vCPUs (AMD EPYC).", "vdW-DF2 relaxation (71 atoms): 468 s on 8 vCPUs (Intel Xeon).", "vdW-DF2 single point (71 atoms): 77 s on 8 vCPUs (AMD EPYC).", "RPBE relaxation (71 atoms): 65 s on 8 vCPUs (AMD EPYC).", "RPBE single point (71 atoms): 43 s on 8 vCPUs (AMD EPYC)."]}